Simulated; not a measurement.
{"formula": "Hf5Si4", "space_group": "P4_12_12", "property": "relaxed structure and formation energy", "method": {"name": "r²SCAN", "program": "dft", "known_error": "On alloys and other crystals with few anions or none in our tests, it missed measured formation enthalpies by 0.05 eV per atom and volumes by 1.5% on average. Its competing phases and elements may have used one too. Put on one zero, their energies agreed within 0.13 meV per atom in nine of ten, but about one magnetic run in fifty ended in another state."}, "notes": ["A learned potential took the relaxation's first steps, and DFT finished it. No distortion of lower symmetry was looked for, except any that an order of spins or orbitals brings, so the crystal may be unstable against one.", "The values with spin–orbit coupling rest on a further run, with no atom moved. All the others leave it out.", "The hull is built from a list of measured and predicted phases of these elements, in the same method. Most of those were relaxed by a learned potential and then loosely by DFT, which in a few left the potential's cell as it was.", "In our tests the cohesive energies of 22 transition metals missed by 0.4 eV per atom on average, and a compound carries its elements' errors in proportion.", "The states at the Fermi level are averaged over about 0.1 eV.", "A label such as Hf1 counts that element's sites, in the structure's order.", "The formation energy is relative to hcp Hf and diamond Si."], "values": {"formation_energy_eV_per_atom": -0.844, "energy_above_hull_meV_per_atom": 6, "cohesive_energy_eV_per_atom": 6.45, "band_gap_eV": 0.0, "states_at_fermi_level_per_eV_per_atom": 0.51, "unenhanced_sommerfeld_coefficient_mJ_per_K2_per_mol_of_atoms": 1.21, "density_g_per_cm3": 10.5, "volume_Å3_per_atom": 17.66, "magnetic_order": "none", "formation_energy_with_spin_orbit_eV_per_atom": -0.847, "band_gap_with_spin_orbit_eV": 0.0, "states_at_fermi_level_with_spin_orbit_per_eV_per_atom": 0.52, "dimensions_of_bonding": 3, "is_polar": false, "nearest_neighbours_Å": {"Si–Si": 2.49, "Hf–Si": 2.6}, "neighbours": {"Hf1": "6 Si (2 at 2.71, 2 at 2.76 and 2 at 2.83 Å) and 8 Hf (2 at 3.02, 2 at 3.07 and 4 at 3.28 Å)", "Hf2": "6 Si at 2.60 to 2.75 Å and 10 Hf at 3.02 to 3.75 Å", "Hf3": "7 Si at 2.73 to 3.06 Å and 11 Hf at 3.28 to 3.75 Å", "Si1": "1 Si at 2.49 Å and 8 Hf at 2.65 to 3.02 Å", "Si2": "1 Si at 2.49 Å and 8 Hf at 2.60 to 3.06 Å"}, "lowest_mixture_of_other_formulas": [{"formula": "Hf3Si2", "space_group": "P4/mbm", "share_of_atoms": 0.556, "formation_energy_eV_per_atom": -0.843, "structure_is_from": "the Materials Project"}, {"formula": "HfSi", "space_group": "Pnma", "share_of_atoms": 0.444, "formation_energy_eV_per_atom": -0.857, "structure_is_from": "the Materials Project"}], "energy_above_that_mixture_meV_per_atom": 6}, "structure": {"cell": {"a": 7.036, "c": 12.838}, "sites": [["Hf", "4a", 0.1745, 0.1745, 0], ["Hf", "8b", 0.0007, 0.8533, 0.1235], ["Hf", "8b", 0.002, 0.6524, 0.7165], ["Si", "8b", 0.0484, 0.3016, 0.8132], ["Si", "8b", 0.1464, 0.7958, 0.9271]], "relaxed_in": "r²SCAN", "before_relaxation": {"source": "a calculated one from the Materials Project", "space_group": "P4_12_12", "cell": {"a": 7.034, "c": 12.821}, "sites": [["Hf", "4a", 0.1747, 0.1747, 0], ["Hf", "8b", 0.0008, 0.8538, 0.1236], ["Hf", "8b", 0.0023, 0.6521, 0.7166], ["Si", "8b", 0.0486, 0.302, 0.8134], ["Si", "8b", 0.1469, 0.7958, 0.9272]]}}, "notes_on_the_results": {"notes": ["Learned potentials relaxed some other structures of this formula and put them higher, and DFT didn't calculate them, so one may still be lower. The nearest are in space groups Pnma and P6_3/mcm, and are estimated to lie about 10 and 85 meV per atom higher.", "The relaxed crystal is itself among the listed phases, one from the Materials Project, and the Materials Project or the COD lists a sample in its space group.", "No lower state came from starting with parallel or opposed spins."]}, "run_times": {"relaxation_and_ground_state": ["The learned potential PET-MAD, first guess at the structure, which DFT may not use (36 atoms): 14 s on 4 vCPUs (Intel Xeon).", "r²SCAN single point, 10 runs (36 atoms): from 53 s (75 k-points, light settings) to 16 min (75 k-points, spin-polarised, light settings) on 4 vCPUs, summing to 40 min.", "r²SCAN single point, 5 runs (spin-polarised, light settings): from 30 s (36 atoms, 75 k-points) to 3.5 min (72 atoms, 32 k-points) on 16 vCPUs, summing to 6.2 min.", "r²SCAN single point (36 atoms, 150 k-points): 4 s on one H100 GPU.", "r²SCAN relaxation (36 atoms, 64 k-points, 4 steps): 4 s on one H100 GPU.", "r²SCAN single point with band energies (36 atoms, 64 k-points, bands at 63 k-points): 5 s on one H100 GPU.", "r²SCAN single point with density of states (36 atoms, 32 k-points, 256-point k-mesh for the density of states): 56 s on 16 vCPUs (AMD EPYC).", "r²SCAN+SOC single point with density of states (36 atoms, 32 k-points, 256-point k-mesh for the density of states): 9 s on one H100 GPU.", "Together these used 4.6 vCPU-hours and 23 s of an H100."]}}